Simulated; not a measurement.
{"formula": "BaAu2As2", "space_group": "C2/m", "property": "band gap", "method": {"name": "HSE06, without phonons or spin–orbit coupling, but for the values that name the coupling", "program": "dft", "known_error": "In our tests HSE06 closed several narrow gaps, of up to 0.3 eV, and an optical one of 0.75 eV. A zero can also be false where the real crystal has a lower symmetry."}, "caution": "The crystal's structure or ground state is in some doubt; see the notes after the results.", "values": {"band_gap_eV": 0.0, "band_gap_with_spin_orbit_eV": 0.0}, "structure": {"cell": {"a": 6.912, "b": 6.589, "c": 6.165, "beta": 123.57}, "sites": [["Ba", "2a", 0, 0, 0], ["Au", "4h", 0, 0.2155, 0.5], ["As", "4i", 0.4144, 0, 0.7514]], "relaxed_in": "r²SCAN", "starting_structure": "a calculated one from the Alexandria database"}, "ground_state": {"method": "r²SCAN", "program": "dft", "energy_above_hull_meV_per_atom": 90, "band_gap_eV": 0.0, "band_gap_with_spin_orbit_eV": 0.0, "magnetic_order": "none"}, "notes_on_the_results": {"notes": ["The valence and conduction bands overlap, by at least 0.63 eV.", "When HSE06 is made self-consistent with spin–orbit coupling, any gap is still under 0.05 eV.", "The remaining notes are on the crystal's structure and ground state.", "Another structure of this formula, one built by analogy in space group P2_1/m, lies 36 meV per atom below the crystal."]}, "run_times": {"this_property": ["HSE06 single point with band energies (5 atoms, 128 k-points, bands at 12 k-points): 37 s on 16 vCPUs (Intel Xeon).", "HSE06+SOC single point with band energies (5 atoms, 128 k-points, bands at 3 k-points): 4.5 min on 16 vCPUs (Intel Xeon).", "Together these used 82 vCPU-minutes."]}}